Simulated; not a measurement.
{"formula": "CaAu3Ga", "space_group": "Pa-3", "property": "Bader charges", "method": {"name": "r²SCAN, with Bader's analysis of the density", "program": "our DFT code", "known_error": "In our tests on over 100 crystals, our DFT code's and VASP's mean charges of an element differed by 0.01 e in the median, and by about 0.3 e at most, in perchlorates, where our DFT code's match a calculation with all the electrons."}, "notes": ["A Bader charge is not an oxidation state: in a salt it's usually smaller, and in an alloy it also counts how the atoms share the space.", "Our own script averages the atoms' charges, and gives any maximum of the density on a bond between two like atoms of a non-metal or metalloid to those atoms.", "Electrons between the atoms, as in an electride, count as an atom's unless the density has a maximum there.", "The values leave out spin–orbit coupling."], "structure": {"cell": {"a": 9.196}, "sites": [["Ca", "8c", 0.1103, 0.1103, 0.1103], ["Au", "24d", 0.0711, 0.737, 0.1327], ["Ga", "8c", 0.384, 0.384, 0.384]], "relaxed_in": "r²SCAN", "starting_structure": "a measured one from the Crystallography Open Database"}, "values": {"mean_charges_e": {"Ca": 1.45, "Au": -0.66, "Ga": 0.55}, "mean_basin_volumes_Å3": {"Ca": 12.9, "Au": 23.4, "Ga": 14.1}}, "ground_state": {"method": "r²SCAN", "program": "our DFT code", "energy_above_hull_meV_per_atom": 0, "magnetic_order": "none"}, "run_times": {"this_property": ["Our DFT code, r²SCAN single point with Bader charges (40 atoms, 128 k-points): 39 s on 16 vCPUs (AMD EPYC)."]}}